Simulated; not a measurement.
{"formula": "CuIn5", "space_group": "P4/mmm", "property": "optical response and colour of a metal", "method": {"name": "r²SCAN", "program": "dft", "known_error": "In our tests on 21 metals, its reflectance near 633 nm missed the measured one by 4 percentage points in the median, but by 19 to 28 in copper, TiN and AuAl₂, and in an earlier test by 38 in VN."}, "notes": ["The spectrum is that of independent particles, without local fields or spin–orbit coupling. The free electrons' damping isn't calculated, but taken as 0.1 eV. The transitions between bands are smeared by 0.1 eV, and their lifetimes, which would smooth peaks and dips, are left out.", "A reflectance is a flat surface's at normal incidence, and the colour is that of its mirror reflection in daylight. They and ε are means over polarisations. The film is free-standing and has that mean ε, and the sunlight is AM1.5G. The sphere is far smaller than the wavelength, and a value for a range is a mean over photon energy.", "The lowest plasmon is taken as the first energy at which ε₁ rises through zero with an ε₂ under 2, or under 5 if that zero is sharp. The strongest peak of energy loss can lie far higher. Over 8 eV ε₁ often grazes zero, so the plasmon can be many eV wide, and another zero could have counted. Its energy hasn't been tested against measurement."], "structure": {"cell": {"a": 3.136, "c": 14.108}, "sites": [["Cu", "1a", 0, 0, 0], ["In", "1d", 0.5, 0.5, 0.5], ["In", "2g", 0, 0, 0.3118], ["In", "2h", 0.5, 0.5, 0.1235]], "relaxed_in": "r²SCAN", "starting_structure": "a calculated one from the Alexandria database"}, "values": {"unscreened_plasma_energy_of_free_electrons_eV": 9.21, "least_unscreened_plasma_energy_over_polarisations_eV": 8.97, "polarisation_of_plasmon_and_onset": "none, as they are those of the mean ε", "lowest_plasmon_eV": 11.47, "interband_onset_eV": null, "reflectance_percent": {"450 nm": 89, "550 nm": 89, "633 nm": 88, "650 nm": 87}, "permittivity_at_633_nm": {"ε1": -39, "ε2": 19}, "interband_ε2": {"0.5 eV": 100, "0.75 eV": 79, "1 eV": 48, "1.25 eV": 37, "1.5 eV": 28, "2 eV": 17, "3 eV": 4.5, "5 eV": 1.6}, "plasmonic_quality_−ε1/ε2_at_633_nm": 2.1, "colour_CIELAB": {"L*": 95, "a*": 0, "b*": 0, "C*": 1}, "sunlight_absorbed_by_an_opaque_piece_percent": 11, "daylight_through_a_10_nm_film_percent": 14, "width_of_hyperbolic_range_eV": 0.0, "absorption_of_a_small_sphere_in_water_um2_per_um3": {"400 to 700 nm": 4.3, "700 to 1350 nm": 1.2}, "mean_interband_ε2_from_800_to_2500_nm": 55}, "ground_state": {"method": "r²SCAN", "program": "dft", "energy_above_hull_meV_per_atom": 92, "magnetic_order": "none"}, "notes_on_the_results": {"notes": ["The free electrons' plasma energy is 9.21 eV (9.3 across c and 9.0 along c). With the transitions between bands, the lowest plasmon lies at 11.47 eV, where the mean ε₁ rises through zero and ε₂, with the free electrons' part, is 0.20.", "The mean ε₂ of the transitions between bands is already over 1 at 0.3 eV, the lowest energy that is looked at, so no onset is given. A clear window, in which it stays under 1 just above the plasmon, is looked for only where the plasmon lies under 5 eV.", "The absorption of a small sphere of it in water has no strong, clear peak between 0.5 and 5 eV, but rises to 112 μm² per μm³ by 5 eV. The sphere's plasmon needs ε₁ near −3.5 and a small ε₂."]}, "run_times": {"this_property": ["r²SCAN single point with independent-particle optics (6 atoms, 400 k-points, 85 bands, k·p interpolation between the k-points): 60 s on 4 vCPUs (AMD EPYC)."]}}